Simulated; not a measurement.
{"material": "amorphous SiO₂/largely crystalline HfO₂ with an oxide layer of 50% Ga and 50% Ti", "family": "dipole layers between amorphous silica and largely crystalline hafnia", "design": {"dopant": "Ga", "codopant": "Ti", "share": 50}, "added_cations_1e14_per_cm2": {"Ga": 3.63, "Ti": 3.63}, "method": "Learned potentials made this structure. NEP89 quenched the two films, and PET-MAD relaxed them, and then, with every mass set to 25 u, melted the middle of the stack at 5000 K, held it at 3200 K for 4.5 ps, cooled it to 1400 K in 9 ps and then to 100 K, and relaxed it. r²SCAN at 500 eV (PAW, Γ point, dipole correction) then relaxed it for up to 12 steps, towards 0.12 eV/Å. Atoms tagged 0 stayed where the potentials put them, and those tagged 2 moved as one body. The undoped stacks' and crystalline oxides' values were calculated beforehand in the DFT code, with the same PAW files. A threshold shift is the vacuum step of a blank, which is the same stack with a layer of HfO₂, less this stack's.", "check_against_measurements": "This method missed its check: for six elements, differences between mean shifts were 0.32 V off, where 0.25 was allowed and predicting no change gives 0.44. That supports a large change's direction, and not its size. The other quantities are unchecked. No measured shift was compared for Ga. Measured with Ti alone, in other stacks: about +0.25 V for 1 nm of its oxide (Maeng et al., Applied Physics Letters 96, 082905, 2010).", "limits": "There is no silicon channel, gate metal or fixed charge, and the layer was put at the interface by hand. The potentials have no explicit long-range electrostatics. PET-MAD's energies favour large dipoles more than r²SCAN's do, so it probably exaggerates differences between layers. The slab's free faces can set its gap. The melt's height is fixed by an assumed volume for each oxide, which the added thickness mostly repeats.", "note": "This is one small glass. Its step scatters from glass to glass by 0.6 to 1.2 V, depending on the layer, so only the mean of many is a prediction. A state's shares are as the DFT code divides it among the atoms, and another division would give other shares.", "zero_of_the_shifts": "The blank only adds HfO₂ to HfO₂, which should shift nothing, yet its vacuum step lies 0.26 ± 0.05 V from that of the stack with no layer, for an unknown cause. So the zero of these shifts is unsure by about that much, and those from the blank were mostly more negative than the measured ones.", "threshold_shift_of_all_cells_V": {"mean": 0.102, "standard_error": 0.063, "cells": 127, "mean_from_the_stack_with_no_layer": 0.364}, "r2SCAN": {"vacuum_step_hafnia_less_silica_eV": -2.073, "slab_gap_eV": 3.694, "highest_filled_state_shares": {"Si": 0.03, "O": 0.95, "Hf": 0.0, "Ti": 0.01, "Ga": 0.02}, "lowest_empty_state_shares": {"Si": 0.01, "O": 0.22, "Hf": 0.03, "Ti": 0.72, "Ga": 0.02}, "threshold_shift_V": 0.655, "largest_force_left_eV_per_angstrom": 0.398, "dopants": {"Ga": {"effective_coordination_number": 3.8, "oxygen_bond_angstrom": 1.836, "share_of_its_oxygens_on_Si": 0.5, "share_of_its_oxygens_on_Hf": 0.21}, "Ti": {"effective_coordination_number": 4.14, "oxygen_bond_angstrom": 1.858, "share_of_its_oxygens_on_Si": 0.38, "share_of_its_oxygens_on_Hf": 0.38}}, "Si_O_Si_bridges": 42, "oxygens_on_one_Si": 12, "O_O_bonds": 0}, "structure_from_the_learned_potentials": {"cell_angstrom": [10.5, 10.5, 29.0], "elements": "Si O O Si Si Si Si O O Si Si O Si O O O O O O Si O O Si O O O O Si O Si O Si O O O O O O Si O O O Si O Si O Si Si O Si O Si Si O O Si O O O O O O O Si O Si O O O O O O O O O Hf Hf Hf O O O Hf O Hf O Hf O Hf Hf Hf O O O Hf O O Hf Hf O O Hf Hf O O O Hf O O Hf O O Hf O O O O O Hf Hf O O Hf O O Hf O O Hf Hf O O O O O O O O O O O Hf O O O O Ti Ga Ga O Ti O O O O O O Ga Ti Ga O O O O Ti O O", "tags": "0001100000110101011101100110010111110111010011111000110111100100101010101212122222122221221121121121212111221112112121221122122221112112112111221111111111111111111111", "positions_angstrom": [[0.76, 0.581, 6.028], [4.452, 4.374, 8.194], [8.65, 3.185, 6.917], [3.032, 4.046, 12.075], [9.632, 4.856, 10.663], [4.683, 7.5, 6.728], [5.706, 1.906, 6.121], [0.191, 9.733, 6.735], [2.17, 0.05, 5.376], [8.631, 1.666, 6.328], [6.248, 8.765, 10.047], [4.73, 8.412, 10.492], [9.533, 9.768, 7.877], [0.368, 5.867, 10.644], [4.379, 6.017, 6.115], [8.347, 5.699, 11.206], [1.183, 1.844, 6.953], [0.897, 1.328, 9.909], [4.694, 6.386, 14.938], [8.622, 3.214, 12.885], [5.341, 3.475, 5.856], [5.883, 10.164, 9.233], [8.018, 8.349, 14.939], [3.704, 10.429, 7.631], [3.813, 7.754, 8.083], [5.135, 8.219, 13.08], [0.716, 7.496, 12.663], [9.352, 4.511, 7.521], [2.787, 3.875, 6.217], [6.891, 5.044, 11.53], [4.206, 8.718, 5.737], [0.697, 8.074, 14.18], [10.078, 9.79, 9.404], [8.605, 1.132, 10.529], [9.897, 0.827, 15.333], [7.18, 3.658, 12.326], [7.197, 1.58, 5.578], [7.326, 9.131, 11.197], [4.754, 4.683, 9.742], [5.879, 5.85, 12.485], [8.646, 0.603, 7.57], [6.338, 4.772, 10.018], [1.56, 3.396, 7.165], [2.054, 3.38, 8.71], [3.636, 7.543, 9.699], [2.449, 5.568, 12.108], [1.464, 6.693, 11.479], [2.222, 2.254, 9.902], [2.192, 7.733, 10.431], [7.62, 7.162, 7.876], [9.89, 1.242, 5.335], [4.726, 0.668, 8.661], [5.672, 6.874, 13.746], [4.281, 3.824, 11.036], [8.622, 8.436, 7.873], [10.142, 0.5, 10.488], [6.894, 7.415, 9.342], [3.647, 1.427, 9.666], [3.308, 3.716, 13.626], [9.582, 4.357, 9.117], [0.354, 4.46, 6.886], [10.253, 0.054, 12.066], [4.675, 0.869, 5.401], [4.265, 4.461, 6.57], [9.728, 3.599, 11.733], [3.661, 10.243, 6.005], [3.958, 6.024, 9.973], [8.454, 5.859, 7.292], [1.03, 2.936, 16.25], [5.608, 1.663, 7.738], [9.043, 3.806, 14.316], [6.298, 7.531, 6.989], [10.051, 5.301, 16.485], [6.61, 1.552, 23.663], [7.335, 4.582, 16.579], [5.172, 1.551, 22.137], [5.9, 1.575, 17.806], [10.428, 5.046, 22.133], [6.285, 10.3, 21.85], [9.055, 5.045, 23.601], [3.759, 6.806, 21.658], [10.422, 1.551, 22.134], [3.567, 1.85, 16.044], [5.17, 8.552, 22.143], [3.757, 10.304, 21.655], [7.758, 10.3, 23.235], [9.017, 3.291, 21.65], [3.803, 6.887, 19.336], [7.76, 6.799, 23.235], [7.761, 3.296, 23.233], [7.897, 5.322, 19.273], [1.901, 0.33, 19.042], [3.799, 8.556, 23.615], [1.116, 4.679, 17.666], [2.611, 4.85, 16.298], [9.011, 6.801, 21.65], [3.692, 10.236, 19.576], [8.933, 10.148, 19.525], [1.358, 8.551, 23.662], [10.281, 4.918, 19.956], [2.508, 6.801, 23.24], [8.864, 3.383, 19.562], [6.294, 3.299, 21.842], [9.839, 1.531, 19.904], [1.546, 7.186, 15.182], [3.559, 3.476, 19.514], [1.044, 3.299, 21.842], [6.616, 5.047, 23.663], [0.716, 1.383, 17.677], [4.381, 10.053, 14.896], [9.623, 8.233, 14.698], [2.51, 3.299, 23.236], [1.787, 2.925, 18.683], [2.526, 8.456, 19.737], [1.037, 6.801, 21.849], [5.07, 8.6, 19.949], [1.035, 10.302, 21.849], [9.35, 6.771, 19.515], [2.506, 10.302, 23.239], [9.051, 8.551, 23.605], [6.932, 1.563, 16.151], [6.343, 8.736, 18.099], [3.801, 1.551, 23.611], [3.766, 3.297, 21.654], [6.262, 4.869, 18.204], [6.286, 6.802, 21.852], [1.364, 5.048, 23.662], [10.422, 8.552, 22.135], [5.177, 5.048, 22.138], [2.992, 7.549, 17.48], [9.651, 3.013, 17.749], [10.307, 8.609, 20.039], [9.007, 10.302, 21.648], [2.565, 5.282, 19.096], [4.598, 1.591, 19.886], [6.611, 8.55, 23.665], [1.812, 10.224, 16.7], [10.091, 10.13, 17.933], [1.358, 1.554, 23.664], [7.184, 0.161, 18.698], [1.27, 8.726, 18.186], [5.513, 6.793, 18.069], [3.804, 5.05, 23.607], [9.051, 1.546, 23.608], [2.047, 2.955, 11.364], [2.604, 3.116, 15.232], [8.131, 0.893, 15.008], [3.138, 6.611, 15.835], [7.05, 2.898, 18.918], [7.72, 0.29, 11.896], [4.787, 3.407, 17.913], [1.406, 9.556, 14.134], [4.948, 5.048, 20.0], [7.513, 9.777, 14.134], [7.209, 7.111, 14.313], [4.845, 10.245, 17.866], [5.528, 9.881, 13.522], [2.801, 0.234, 15.248], [0.356, 0.566, 13.753], [7.473, 8.612, 16.448], [7.919, 8.243, 19.241], [8.441, 1.615, 13.24], [0.356, 6.909, 18.196], [8.984, 4.004, 16.131], [6.031, 0.666, 12.335], [1.906, 1.535, 14.164]]}, "structure_after_r2SCAN": {"cell_angstrom": [10.5, 10.5, 29.0], "elements": "Si O O Si Si Si Si O O Si Si O Si O O O O O O Si O O Si O O O O Si O Si O Si O O O O O O Si O O O Si O Si O Si Si O Si O Si Si O O Si O O O O O O O Si O Si O O O O O O O O O Hf Hf Hf O O O Hf O Hf O Hf O Hf Hf Hf O O O Hf O O Hf Hf O O Hf Hf O O O Hf O O Hf O O Hf O O O O O Hf Hf O O Hf O O Hf O O Hf Hf O O O O O O O O O O O Hf O O O O Ti Ga Ga O Ti O O O O O O Ga Ti Ga O O O O Ti O O", "tags": "0001100000110101011101100110010111110111010011111000110111100100101010101212122222122221221121121121212111221112112121221122122221112112112111221111111111111111111111", "positions_angstrom": [[0.76, 0.581, 6.028], [4.452, 4.374, 8.194], [8.65, 3.185, 6.917], [3.279, 4.027, 11.994], [9.813, 4.878, 10.616], [4.683, 7.5, 6.728], [5.706, 1.906, 6.121], [0.191, 9.733, 6.735], [2.17, 0.05, 5.376], [8.631, 1.666, 6.328], [6.332, 8.833, 10.008], [4.807, 8.537, 10.487], [9.533, 9.768, 7.877], [0.606, 5.805, 10.557], [4.379, 6.017, 6.115], [8.561, 5.772, 11.139], [1.183, 1.844, 6.953], [1.037, 1.305, 9.92], [5.064, 6.35, 14.755], [8.906, 3.326, 12.907], [5.341, 3.475, 5.856], [5.943, 10.194, 9.163], [8.349, 8.338, 14.687], [3.704, 10.429, 7.631], [3.813, 7.754, 8.083], [5.399, 8.291, 13.013], [0.965, 7.375, 12.642], [9.352, 4.511, 7.521], [2.787, 3.875, 6.217], [7.128, 5.068, 11.431], [4.206, 8.718, 5.737], [1.025, 8.125, 14.064], [10.154, 9.786, 9.365], [8.774, 1.244, 10.434], [10.217, 0.802, 15.216], [7.45, 3.798, 12.397], [7.197, 1.58, 5.578], [7.469, 9.247, 11.089], [4.978, 4.687, 9.682], [6.068, 5.936, 12.255], [8.646, 0.603, 7.57], [6.578, 4.667, 9.937], [1.56, 3.396, 7.165], [2.054, 3.38, 8.71], [3.808, 7.558, 9.696], [2.71, 5.544, 12.053], [1.679, 6.618, 11.423], [2.314, 2.278, 9.89], [2.358, 7.68, 10.4], [7.62, 7.162, 7.876], [9.89, 1.242, 5.335], [4.726, 0.668, 8.661], [5.98, 6.908, 13.553], [4.484, 3.794, 10.933], [8.622, 8.436, 7.873], [10.255, 0.507, 10.409], [6.917, 7.429, 9.352], [3.714, 1.431, 9.69], [3.65, 3.687, 13.518], [9.582, 4.357, 9.117], [0.354, 4.46, 6.886], [10.276, 0.011, 11.975], [4.675, 0.869, 5.401], [4.265, 4.461, 6.57], [9.948, 3.642, 11.688], [3.661, 10.243, 6.005], [4.339, 6.099, 9.991], [8.454, 5.859, 7.292], [1.17, 3.081, 16.156], [5.608, 1.663, 7.738], [9.483, 3.917, 14.28], [6.298, 7.531, 6.989], [10.174, 5.066, 17.094], [7.184, 1.32, 23.452], [7.804, 4.103, 16.498], [5.746, 1.319, 21.927], [6.453, 1.354, 17.806], [11.001, 4.814, 21.922], [6.858, 10.068, 21.64], [9.629, 4.813, 23.391], [4.332, 6.574, 21.447], [10.996, 1.318, 21.924], [3.556, 1.87, 15.938], [5.743, 8.32, 21.932], [4.33, 10.072, 21.444], [8.331, 10.067, 23.025], [9.59, 3.058, 21.439], [4.371, 6.699, 19.147], [8.334, 6.566, 23.025], [8.334, 3.063, 23.023], [8.409, 5.077, 19.208], [2.478, 0.133, 18.757], [4.373, 8.324, 23.404], [1.625, 4.66, 17.627], [2.907, 4.882, 16.061], [9.584, 6.568, 21.44], [4.227, 10.014, 19.386], [9.518, 9.907, 19.33], [1.932, 8.319, 23.452], [10.875, 4.678, 19.738], [3.081, 6.568, 23.029], [9.419, 3.148, 19.35], [6.867, 3.067, 21.631], [10.471, 1.295, 19.744], [1.929, 7.409, 15.177], [4.066, 3.256, 19.319], [1.618, 3.066, 21.632], [7.19, 4.814, 23.452], [1.191, 1.241, 17.474], [4.665, 10.24, 14.705], [9.959, 8.255, 14.556], [3.083, 3.066, 23.026], [2.243, 2.796, 18.475], [3.085, 8.272, 19.551], [1.61, 6.568, 21.639], [5.642, 8.379, 19.766], [1.608, 10.069, 21.638], [9.913, 6.501, 19.213], [3.079, 10.07, 23.028], [9.625, 8.318, 23.395], [7.206, 1.326, 16.039], [6.864, 8.522, 17.93], [4.374, 1.319, 23.401], [4.339, 3.065, 21.443], [6.802, 4.619, 18.109], [6.859, 6.569, 21.641], [1.937, 4.816, 23.452], [10.995, 8.319, 21.924], [5.75, 4.816, 21.928], [3.594, 7.447, 17.306], [9.841, 2.348, 17.53], [10.857, 8.358, 19.827], [9.58, 10.069, 21.438], [3.145, 5.099, 18.962], [5.13, 1.371, 19.715], [7.185, 8.318, 23.455], [2.207, 10.098, 16.412], [10.648, 9.93, 17.735], [1.932, 1.322, 23.453], [7.731, -0.088, 18.606], [1.847, 8.589, 17.957], [6.088, 6.558, 17.912], [4.378, 4.817, 23.397], [9.624, 1.313, 23.398], [2.209, 2.99, 11.344], [2.745, 3.142, 15.021], [8.45, 0.851, 14.9], [3.524, 6.6, 15.636], [7.536, 2.697, 18.938], [7.954, 0.376, 11.808], [5.294, 3.163, 17.754], [1.674, 9.621, 13.824], [5.476, 4.806, 19.817], [7.855, 9.781, 13.922], [7.554, 7.112, 14.024], [5.384, 10.043, 17.714], [5.851, 9.946, 13.403], [3.02, 0.266, 14.958], [0.532, 0.602, 13.566], [7.828, 8.538, 16.198], [8.537, 7.989, 18.899], [8.713, 1.718, 13.207], [1.068, 6.728, 18.038], [9.524, 3.718, 16.128], [6.293, 0.801, 12.283], [2.025, 1.644, 13.958]]}, "run_times": ["melt and quench of 2 cells with the learned potential PET-MAD, 64 runs (166 atoms): 3,446 to 5,649 s each on 4 vCPUs (AMD EPYC).", "r²SCAN relaxation, 128 runs (166 atoms): 92 to 744 s each on 16 vCPUs (AMD EPYC, Intel Xeon).", "HSE06 single point, 4 runs (166 atoms): 446 to 1,304 s each on 16 vCPUs (AMD EPYC, Intel Xeon)."]}